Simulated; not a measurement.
{"formula": "GeSF2", "space_group": "Pnna", "property": "effective masses", "method": {"name": "r²SCAN+rVV10 without spin–orbit coupling or phonons, as the bare bands' conductivity masses, averaged over each edge's carriers at 300 K", "program": "The DFT code and BoltzTraP2 26.3.1", "known_error": "In our tests against HSE06 with spin–orbit coupling, r²SCAN's mean masses were 8% off for the electrons of 12 semiconductors and 13% off for the holes of nine, which were mostly too light."}, "notes": ["A carrier's mass is the harmonic mean over directions.", "The distance to the next band is the least at one k-point, among the states within 0.1 eV of the edge.", "The remaining notes are on the crystal's structure and ground state.", "The gap of a halide in r²SCAN+rVV10 is typically 25 to 35% too narrow, by our tests."], "values": {"electron_mass_mₑ": 0.55, "electron_masses_by_direction_mₑ": {"along a": 0.45, "along b": 0.53, "along c": 0.7}, "electron_density_of_states_mass_mₑ": 0.53, "effective_density_of_conduction_states_at_300_K_per_cm3": 9.7e+18, "conduction_bottom_at": "Γ", "distance_to_the_next_conduction_band_eV": 0.41, "hole_mass_mₑ": 2.1, "hole_masses_by_direction_mₑ": {"along b": 1.3, "along a": 1.7, "along c": 7.3}, "hole_density_of_states_mass_mₑ": 2.2, "effective_density_of_valence_states_at_300_K_per_cm3": 8.2e+19, "valence_top_at": "Γ", "distance_to_the_next_valence_band_eV": 0.0}, "structure": {"cell": {"a": 5.794, "b": 4.618, "c": 10.921}, "sites": [["Ge", "4c", 0.25, 0, 0.143], ["S", "4d", -0.0038, 0.25, 0.25], ["F", "8e", 0.0963, 0.7285, 0.4501]], "relaxed_in": "r²SCAN+rVV10", "starting_structure": "a calculated one from the Alexandria database"}, "ground_state": {"method": "r²SCAN+rVV10", "program": "dft", "energy_above_hull_meV_per_atom": 31, "magnetic_order": "none"}, "run_times": {"this_property": ["r²SCAN+rVV10 single point with band energies, 5 runs (16 atoms, 36 k-points): from 7 s (bands at 42 k-points) to 14 s (bands at 320 k-points) on 16 vCPUs (AMD EPYC), summing to 54 s.", "r²SCAN+rVV10 single point with band energies (16 atoms, 36 k-points, bands at 21 k-points): 14 s on 4 vCPUs (AMD EPYC).", "BoltzTraP2, band interpolation and Boltzmann transport (16 atoms, 6 bands, 354 irreducible k-points): 14 s on 4 vCPUs (AMD EPYC).", "Together these used 16 vCPU-minutes."]}}